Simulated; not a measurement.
{"formula": "Ba3Ca2Au4", "space_group": "C2/m", "property": "orbital make-up of the electronic states", "method": {"name": "r²SCAN, with Löwdin's projections of the states", "program": "our DFT code", "known_error": "In our tests on 61 crystals, our DFT code and VASP agreed within 0.05 eV on a centre and 1 point on a share nine times in ten, but another choice of orbitals often changes a share by 10 to 60% of itself, and typically moves a centre by 0.1 eV, or by 0.3 for an early metal's d and 0.7 for a metal's p."}, "notes": ["Our DFT code projects the states on free atoms' orbitals, made orthogonal by Löwdin's method, and our own script averages over energy, so counts and shares are approximate.", "A shell's centre is the mean energy of the middle 80% of its filled states, over all its element's atoms, and its marks are the means around their 10% and 90% points. Its count includes its share of the bonds, so a formally empty shell has one too.", "Energies are from the Fermi level, and states are counted down to −12 eV, or −17 for Ba 5p. A shell may have gaps between its marks, so its centre is a mean and needn't be a level. Weight in a distant band can pull a mark far out, and the centre too.", "Densities of states are of both spins, and are converged to about 5%, except beside narrow peaks and in dips. Those at the Fermi level are averaged over about 0.1 eV, so beside a steep edge they take in its tail.", "The rest of the states lies in shells that aren't named, such as most elements' outer s, or in no orbital, as between the atoms. Most metals' empty p shells aren't projected on, so their neighbours' counts and shares take in part of that weight.", "The empty d shells of Ba and Ca are projected on for the shares, and not for the counts.", "The d shells of Ba and Ca are wide enough to take in part of the neighbours' states, so their weight at the Fermi level can be too high.", "These states are calculated without spin–orbit coupling, which would split Au 5d and Ba 5p."], "values": {"filled_shells": {"Ba 5p": {"electrons_per_atom": 6.0, "centre_eV": -14.35, "lower_mark_eV": -14.6, "upper_mark_eV": -14.1}, "Au 5d": {"electrons_per_atom": 9.8, "centre_eV": -4.71, "lower_mark_eV": -5.1, "upper_mark_eV": -4.2}}, "states_at_the_fermi_level_per_eV_per_atom": 0.81, "mean_states_per_eV_per_atom_in_ranges_from_the_fermi_level": {"−1.5 to 0 eV": 0.44, "−0.3 to 0 eV": 0.51, "0 to 0.3 eV": 0.86, "0 to 1.5 eV": 1.04}, "shares_at_the_fermi_level_percent": {"Ba 5d": 46, "Ca 3d": 15, "Au 5d": 2, "the rest": 37}, "states_at_the_fermi_level_per_eV_per_atom_of_its_element": {"Ba 5d": 1.12, "Ca 3d": 0.53, "Au 5d": 0.045}}, "structure": {"cell": {"a": 13.944, "b": 4.555, "c": 10.339, "beta": 115.78}, "sites": [["Ba", "2a", 0, 0, 0], ["Ba", "4i", 0.3832, 0, 0.283], ["Ca", "4i", 0.3179, 0, 0.6498], ["Au", "4i", 0.0833, 0, 0.44], ["Au", "4i", 0.2929, 0, 0.9282]], "relaxed_in": "r²SCAN", "starting_structure": "a calculated one from the Alexandria database"}, "ground_state": {"method": "r²SCAN", "program": "our DFT code", "energy_above_hull_meV_per_atom": 74, "magnetic_order": "none"}, "notes_on_the_results": {"notes": ["Within 1.5 eV of the Fermi level the density of states, per eV and atom and averaged over about 0.1 eV, is highest (1.28) at +0.70 eV. Within 1.5 eV of the Fermi level it is lowest (0.16) at the lower end of that range."]}, "run_times": {"this_property": ["Our DFT code, r²SCAN single point with density of states, 2 runs (9 atoms, 9×9×9 k-mesh, 16×16×16 k-mesh for the density of states): 88 s to 2.3 min each on 16 vCPUs (AMD EPYC).", "Of these, the runs added for the analysis of the shells (methods run: r²SCAN) used 23 vCPU-minutes.", "Of these, the runs added for the analysis of the Fermi level (methods run: r²SCAN) used 37 vCPU-minutes.", "A calculation may also rest on runs that weren't added for it."]}}